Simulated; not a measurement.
{"formula": "Pr2H2SeS", "space_group": "P-3m1", "property": "relaxed structure and formation energy", "method": {"name": "r²SCAN", "program": "our DFT code", "known_error": "On compounds of trivalent lanthanides with 4f in the core in our tests, it missed measured volumes by 1.5% and five formation enthalpies by 0.1 eV per atom on average. Its competing phases and elements may have used any of our builds. Put on one zero, their energies agreed within 0.13 meV per atom in nine of ten, but about one magnetic run in fifty ended in another state."}, "notes": ["A learned potential took the relaxation's first steps, and DFT finished it. No distortion of lower symmetry was looked for, except any that an order of spins or orbitals brings, so the crystal may be unstable against one.", "The hull is built from a list of measured and predicted phases of these elements, in the same method. Most of those were relaxed by a learned potential and then loosely by DFT, which in a few left the potential's cell as it was.", "The formation energy leaves out zero-point energy, which matters with so much hydrogen.", "Our list of phases has no other structure of this formula, so none was compared.", "Pr is calculated as trivalent, with its 4f electrons held in the core, so their moment and levels are left out. Its PAW file is pslibrary's, regenerated with an added f projector that was set by agreement with VASP.", "Holding 4f in the core leaves false steps in formation energy from one lanthanide to the next. The energy above the hull mostly cancels these steps. A frozen 4f shell overstates the lanthanides' contraction. In our r²SCAN tests against measured cells, insulators' volumes were typically 2% too large with Pr or Nd and 1 to 2% too small with Dy to Tm, against 0.5% too large with Y, La or Lu.", "The gap in r²SCAN is usually too narrow, but the 4f levels that are left out, above all Pr's and Tb's, can really lie inside a wide gap, and make the real one narrower still."], "values": {"formation_energy_eV_per_atom": -1.706, "energy_above_hull_meV_per_atom": 1, "band_gap_eV": 2.46, "gap_is_direct": true, "least_direct_gap_eV": 2.46, "density_g_per_cm3": 5.98, "volume_Å3_per_atom": 18.27, "magnetic_order_without_4f_moments": "none", "dimensions_of_bonding": 3, "is_polar": false, "nearest_neighbours_Å": {"Pr–H": 2.32, "Pr–S": 3.0, "H–Se": 3.07}, "neighbours": {"Pr": "3 H at 2.32 Å, 3 S at 3.00 Å and 3 Se at 3.08 Å", "H": "3 Pr at 2.32 Å", "Se": "6 H at 3.07 Å and 6 Pr at 3.08 Å", "S": "6 Pr at 3.00 Å"}, "lowest_mixture_of_other_formulas": [{"formula": "PrHS", "space_group": "P6_3/mmc", "share_of_atoms": 0.5, "formation_energy_eV_per_atom": -1.754, "structure_is_by_analogy": true}, {"formula": "PrHSe", "space_group": "P6_3/mmc", "share_of_atoms": 0.5, "formation_energy_eV_per_atom": -1.66, "structure_is_from": "the Materials Project"}], "energy_above_that_mixture_meV_per_atom": 1}, "structure": {"cell": {"a": 4.015, "c": 7.852}, "sites": [["Pr", "2d", "1/3", "2/3", 0.2584], ["H", "2d", "1/3", "2/3", 0.7431], ["Se", "1a", 0, 0, 0], ["S", "1b", 0, 0, 0.5]], "relaxed_in": "r²SCAN", "before_relaxation": {"source": "a calculated one from the Alexandria database", "space_group": "P-3m1", "cell": {"a": 4.014, "c": 7.826}, "sites": [["Pr", "2d", "1/3", "2/3", 0.2591], ["H", "2d", "1/3", "2/3", 0.743], ["Se", "1a", 0, 0, 0], ["S", "1b", 0, 0, 0.5]]}}, "notes_on_the_results": {"notes": ["Through its 3 H, 3 Se and 3 S, Pr shares faces with 6 Pr, edges with 6 Pr, and corners with 6 Pr.", "The formation energy is relative to double hcp Pr, H₂ molecules, trigonal Se and orthorhombic S₈.", "No moments survive from a start with parallel spins.", "The band gap is direct, at Γ."]}, "run_times": {"relaxation_and_ground_state": ["The learned potential PET-OMat, first guess at the structure, which DFT may not use (6 atoms): 13 s on 4 vCPUs (AMD EPYC).", "Our DFT code, r²SCAN single point, 2 runs (6 atoms): 8 s (108 k-points, spin-polarised) and 14 s (405 k-points) on 4 vCPUs (Intel Xeon).", "Our DFT code, r²SCAN relaxation (6 atoms, 108 k-points, 6 steps): 10 s on 4 vCPUs (Intel Xeon).", "Our DFT code, r²SCAN single point with band energies, 2 runs (6 atoms, 108 k-points): 4 s (bands at 4 k-points) and 8 s (bands at 69 k-points) on 4 vCPUs (Intel Xeon).", "Together these used 3.8 vCPU-minutes."]}}